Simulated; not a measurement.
{"formula": "NaBaBiZrO6", "space_group": "F-43m", "property": "effective masses", "method": {"name": "r²SCAN without spin–orbit coupling or phonons, as the bare bands' conductivity masses, averaged over each edge's carriers at 300 K", "program": "The DFT code and BoltzTraP2 26.3.1", "known_error": "In our tests against HSE06 with spin–orbit coupling, r²SCAN's mean masses were 8% off for the electrons of 12 semiconductors and 13% off for the holes of nine, which were mostly too light."}, "notes": ["The distance to the next band is the least at one k-point, among the states within 0.1 eV of the edge.", "Spin–orbit coupling on its heavy atoms can change the masses markedly.", "The remaining notes are on the crystal's structure and ground state.", "The gap in r²SCAN is typically 20 to 30% too narrow, by our tests."], "structure": {"cell": {"a": 8.324}, "sites": [["Na", "4a", 0, 0, 0], ["Ba", "4b", 0.5, 0.5, 0.5], ["Bi", "4c", 0.25, 0.25, 0.25], ["Zr", "4d", 0.75, 0.75, 0.75], ["O", "24g", 0.5003, 0.25, 0.25]], "relaxed_in": "r²SCAN", "starting_structure": "a calculated one from the Materials Project"}, "values": {"electron_mass_mₑ": 0.36, "electron_density_of_states_mass_mₑ": 0.74, "effective_density_of_conduction_states_at_300_K_per_cm3": 1.6e+19, "conduction_bottom_at": "X", "distance_to_the_next_conduction_band_eV": 3.46, "hole_mass_mₑ": 2.1, "hole_density_of_states_mass_mₑ": 8.7, "effective_density_of_valence_states_at_300_K_per_cm3": 6.4e+20, "valence_top_at": "Γ", "distance_to_the_next_valence_band_eV": 0.0}, "ground_state": {"method": "r²SCAN", "program": "dft", "energy_above_hull_meV_per_atom": 36, "magnetic_order": "none"}, "notes_on_the_results": {"notes": ["Three bands meet at the valence top, to within 5 meV.", "The remaining notes are on the crystal's structure and ground state.", "Another structure of this formula, one from the Materials Project in space group Pnnn, lies 6 meV per atom below the crystal."]}, "run_times": {"this_property": ["r²SCAN single point with band energies, 4 runs (10 atoms, 4×4×4 k-mesh): from 9 s (bands at 20 k-points) to 39 s (bands at 143 k-points) on 4 vCPUs (Intel Xeon), summing to 83 s.", "r²SCAN single point with band energies, 2 runs (10 atoms, 4×4×4 k-mesh, bands at 320 k-points): 9 to 22 s each on 16 vCPUs.", "BoltzTraP2, band interpolation and Boltzmann transport (10 atoms, 4 bands, 276 irreducible k-points): 12 s on 4 vCPUs (Intel Xeon).", "Together these used 15 vCPU-minutes."]}}